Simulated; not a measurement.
{"formula": "Rh5Pt3", "space_group": "P4/mmm", "property": "orbital make-up of the electronic states", "method": {"name": "r²SCAN, with Löwdin's projections of the states", "program": "our DFT code", "known_error": "In our tests on 61 crystals, our DFT code and VASP agreed within 0.05 eV on a centre and 1 point on a share nine times in ten, but another choice of orbitals often changes a share by 10 to 60% of itself, and typically moves a centre by 0.1 eV, or by 0.3 for an early metal's d and 0.7 for a metal's p."}, "notes": ["Our DFT code projects the states on free atoms' orbitals, made orthogonal by Löwdin's method, and our own script averages over energy, so counts and shares are approximate.", "A shell's centre is the mean energy of the middle 80% of its filled states, over all its element's atoms, and its marks are the means around their 10% and 90% points. Its count includes its share of the bonds, so a formally empty shell has one too.", "Energies are from the Fermi level, and states are counted down to −12 eV. A shell may have gaps between its marks, so its centre is a mean and needn't be a level. Weight in a distant band can pull a mark far out, and the centre too.", "Densities of states are of both spins, and are converged to about 5%, except beside narrow peaks and in dips. Those at the Fermi level are averaged over about 0.1 eV, so beside a steep edge they take in its tail.", "The rest of the states lies in shells that aren't named, such as most elements' outer s, or in no orbital, as between the atoms. Most metals' empty p shells aren't projected on, so their neighbours' counts and shares take in part of that weight.", "These states are calculated without spin–orbit coupling, which would split Pt 5d.", "The remaining notes are on the crystal's structure and ground state.", "The magnetic orders were compared without spin–orbit coupling, which is strong on Rh, and can change which is lowest.", "r²SCAN can give a metal moments that are too large, or that the real one lacks, and can choose the wrong order."], "caution": "The crystal's structure or ground state is in some doubt; see the notes after the results.", "values": {"filled_shells": {"Rh 4d": {"electrons_per_atom": 8.1, "centre_eV": -3.02, "lower_mark_eV": -5.7, "upper_mark_eV": -0.6}, "Pt 5d": {"electrons_per_atom": 8.8, "centre_eV": -3.84, "lower_mark_eV": -6.2, "upper_mark_eV": -1.0}}, "states_at_the_fermi_level_per_eV_per_atom": 1.43, "mean_states_per_eV_per_atom_in_ranges_from_the_fermi_level": {"−1.5 to 0 eV": 1.19, "−0.3 to 0 eV": 1.28, "0 to 0.3 eV": 1.71, "0 to 1.5 eV": 0.89}, "shares_at_the_fermi_level_percent": {"Rh 4d": 70, "Pt 5d": 26, "the rest": 4}, "states_at_the_fermi_level_per_eV_per_atom_of_its_element": {"Rh 4d": 1.61, "Pt 5d": 1.0}}, "structure": {"cell": {"a": 2.721, "c": 15.476}, "sites": [["Rh", "1a", 0, 0, 0], ["Rh", "2g", 0, 0, 0.2541], ["Rh", "2h", 0.5, 0.5, 0.372], ["Pt", "1b", 0, 0, 0.5], ["Pt", "2h", 0.5, 0.5, 0.1266]], "relaxed_in": "r²SCAN", "starting_structure": "a calculated one from the Alexandria database"}, "ground_state": {"method": "r²SCAN", "program": "our DFT code", "energy_above_hull_meV_per_atom": 4, "magnetic_order": "ferromagnetic", "kind_of_order_is_decided_in_this_method": false}, "notes_on_the_results": {"notes": ["Within 1.5 eV of the Fermi level the density of states, per eV and atom and averaged over about 0.1 eV, is highest (1.88) at +0.30 eV. Within 1.5 eV of the Fermi level it is lowest (0.23) at the upper end of that range.", "The remaining notes are on the crystal's structure and ground state.", "The magnetic order is undecided, since the lowest states are too close to rank with confidence.", "Spin–orbit coupling takes the ground state's largest spin moment from 0.74 to 0.50 μB."]}, "run_times": {"this_property": ["Our DFT code, r²SCAN single point with density of states, 2 runs (8 atoms, 2,880-point k-mesh for the density of states, spin-polarised): 35 s (507 k-points) and 69 s (1,600 k-points) on 16 vCPUs (AMD EPYC)."]}}